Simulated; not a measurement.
{"subject": "A step of wet etching: the Si–N bond of Si(SiH₃)₂(NH₂)–NHSiH₃, attacked in water by F⁻, with 3 further water molecules", "context": "The cluster is a free molecule that stands for one site of silicon-rich nitride, with no lattice to hold it. The etchant is met in ammonium fluoride and buffered HF. Clusters and etchants are crossed systematically, so this needn't be a workable etch, and one step's rate isn't a film's etch rate.", "cluster_smiles": "N[Si:1]([SiH3])([SiH3])[NH:2][SiH3]", "etchant_smiles": "[F-:3]", "numbered_atoms": "1 is the centre, 2 leaves it, and 3 or an atom like it attacks. Protons on N, O, S and halogens are free to move, so the names are of the starting forms.", "total_charge": -1, "method": {"search": "A learned potential (OrbMol-v2), with a correction for the solvent that we fitted to DFT, searched at random for the complexes, intermediates and saddles, with protons passing directly or by way of the other molecules. It kept only paths on which the named etchant breaks the named bond, though a water may bind the centre too, and which leave the cluster's other bonds whole. So an attack by another of the molecules, on another bond or on a capping group may be faster. Most of that search ran on a quicker network that we taught to copy the potential, which then refined the lowest. All structures are closed shells, so no path by way of radicals, or of the solid's own electrons and holes, was searched.", "structures_and_vibrations": "B3LYP-D4 in PySCF, in a C-PCM continuum of water with SMD's radii (but at least 2 Å for metals), then converged the lowest candidates, followed each saddle downhill to both its ends by relaxations in short steps, and gave the vibrations, by differences of its forces. Its basis is def2-SVP on H to F, and def2-TZVP on heavier atoms without the main groups' f functions, with diffuse functions on N, chalcogens and halogens. Every structure, vibration and energy here is from DFT or beyond. ", "energies": "Final energies are single points by PySCF, in the def2-TZVPD basis with density fitting, in SMD's continuum of water at 25 °C, with SMD18's radii for Br and I and at least 2 Å for each metal. Elements past Kr have def2's scalar-relativistic core potentials, and there is no other relativity, no spin–orbit coupling and no counterpoise correction. The second continuum is C-PCM, with 1.2 times the van der Waals radii (1.32 Å for H, and at least 2.4 Å for metals) and no surface tensions. The values in a vacuum are on the same structures. There most ions with two or more negative charges don't bind their last electrons, which only the basis holds in. CCSD(T) is a composite estimate of its basis limit in a vacuum, with ωB97M-V's solvation energy added: Hartree–Fock in quadruple zeta, MP2's correlation extrapolated from triple and quadruple zeta (both by PySCF), and Psi4's DLPNO-CCSD(T) less its local MP2 in triple zeta, with its normal cut-offs, but for a tight one on pairs and looser ones on triples. The bases are jun-cc-pV(n+d)Z for H, B to F and Al to Cl, cc-pwCVnZ for the d block, and aug-cc-pwCVnZ less its highest diffuse shell for the heavier p block, with core potentials from Cu on. The d block's outer cores and the heavier p block's d shells are correlated, and other cores are frozen. On 14 small reactions of ours, the local approximation was 0.014 eV (0.6% of their mean size) from canonical CCSD(T) on average, and at most 0.04 eV (3%), and bound every complex a little too weakly.", "charges_and_bond_orders": "Charges, Wiberg's bond orders (both in intrinsic atomic orbitals) and frontier levels are ωB97M-V's in SMD. Atoms are numbered by their lines in that point's own structure, and angles are in degrees.", "free_energies": "A free energy adds to each method's energy the zero-point and thermal terms of a rigid rotor and harmonic oscillator, with Grimme's free-rotor entropy for soft modes, at 1 mol/L. Each state is the lowest arrangement that was found for it, with no symmetry number or entropy of conformers, so values are for one bond. Changes of conformer and of hydrogen bonds, the moves of protons away from an intermediate's centre or within the reactants' and products' complexes, and a metal's uptake of water are all taken to be fast.", "barriers_and_rates": "The barrier is the largest rise in free energy along the path, from the separate reactants, their complex, or any intermediate that is reached before that rise's top. B3LYP-D4, with estimated thermal terms, judges which minima off the path are so reached. But where such a minimum seemed deep enough to raise the barrier, and its way in lay within about 30 kJ/mol of that top, ωB97M-V at 25 °C settles it for all methods. Every method's barrier is along the path that is lowest by ωB97M-V, which needn't be its own lowest. Rates are Eyring's, with no tunnelling or recrossing. The continuum is that of pure water at 25 °C at every temperature, which is a rough stand-in for a hot or concentrated bath, and its own entropy is counted in the energy. Bringing molecules together costs a gas's entropy here, so a barrier from the separate reactants probably grows too fast with temperature, by roughly 15 kJ/mol in 100 K, and these rates give no reliable activation energy."}, "known_errors": "These calculations missed their check against measurements, in every method. On 31 measured rates of molecules in water, ωB97M-V's barriers are 13 kJ/mol (17%) off on average, which is over a hundredfold in rate. It orders 49 of 53 clearly different pairs of molecules' rates rightly, but its differences are about as far off as the measured ones are large. Against 19 etch rates of Si, Ge and their compounds, each taken as one site's barrier, it's 27 kJ/mol (30%) off, and orders only 16 of 21 clear pairs rightly, so it doesn't predict selectivities. Its 22 activation energies are 30 kJ/mol (51%) too low on average. No molecule tested an oxidation, fluoride's attack on Si, or any bond of Si or Ge but Si–O, and nothing tested HfO₂, ZrO₂, a low-k film or any III–V compound but AlN. For Si–N bonds, ωB97M-V's barriers are 38 kJ/mol (40%) too low on average against six etch rates of silicon nitride, and they wrongly make it faster than silica in dilute HF. In our own tests, three new searches in place of the one, with an earlier and less thorough way of following them up, moved 102 barriers by 4 kJ/mol (6%) on average, 13 of them by over 10, and by at most 26. Converging and vibrating the structures again in a triple-zeta basis on every atom moved 21 smaller cases' barriers by 1.2 kJ/mol (1.4%) on average, and by at most 4. The forces leave out the grid's response. Adding it, on a finer grid, moved 34 structures' free energies by 0.3 kJ/mol on average (0.4% of a typical barrier), and by at most 3.", "separate_reactants": {"about": "The zero of every level is the cluster alone at 1 mol/L, and the etchant together with its waters at 1 mol/L, each in the continuum.", "cluster": {"centre": "Si2", "centre's_charge": 0.91, "centre's_neighbours": [{"atoms": "Si2–N5", "group": "NH(Si), which leaves", "length_ang": 1.744, "bond_order": 0.79, "charge": -1.18, "hydrogen_bonds_accepted": 0}, {"atoms": "Si2–N1", "group": "NH₂", "length_ang": 1.729, "bond_order": 0.86, "charge": -1.03, "hydrogen_bonds_accepted": 0, "angle_from_the_leaving_atom": 118}, {"atoms": "Si2–Si3", "group": "SiH₃", "length_ang": 2.348, "bond_order": 0.95, "charge": 0.35, "angle_from_the_leaving_atom": 107}, {"atoms": "Si2–Si4", "group": "SiH₃", "length_ang": 2.35, "bond_order": 0.95, "charge": 0.34, "angle_from_the_leaving_atom": 109}], "highest_filled_eV": -9.337, "lowest_empty_eV": 0.945}, "etchant_with_its_waters": {"molecules": "F⁻ + 3 H₂O", "highest_filled_eV": -11.043, "imaginary_modes_counted_as_real_per_cm": ["44i"]}}, "mechanism": "associative: the centre takes a new group, and the bond breaks afterwards", "lowest_path_found": [{"point": "the reactants' complex", "molecules": "Si₄H₁₂N₂ + F⁻ + 3 H₂O", "free_energy_at_25_C_kJ_per_mol": {"ωB97M-V": 27.8, "PBE0-D3(BJ)": 24.0, "r²SCAN-D4": 20.7, "LC-ωPBE-D3(BJ)": 29.2, "ωB97M-V in C-PCM": 32.7}, "energy_without_thermal_terms_by_ωB97M-V_kJ_per_mol": -39.6, "centre": "Si2", "centre's_charge": 0.93, "centre's_neighbours": [{"atoms": "Si2–N5", "group": "NH(Si), which leaves", "length_ang": 1.724, "bond_order": 0.84, "charge": -1.17, "hydrogen_bonds_accepted": 0}, {"atoms": "Si2–N1", "group": "NH₂", "length_ang": 1.751, "bond_order": 0.79, "charge": -1.0, "hydrogen_bonds_accepted": 1, "angle_from_the_leaving_atom": 109}, {"atoms": "Si2–Si3", "group": "SiH₃", "length_ang": 2.355, "bond_order": 0.94, "charge": 0.33, "angle_from_the_leaving_atom": 112}, {"atoms": "Si2–Si4", "group": "SiH₃", "length_ang": 2.357, "bond_order": 0.93, "charge": 0.32, "angle_from_the_leaving_atom": 110}]}, {"point": "saddle 1", "what": "Between the two ends of its descents, Si2–F7 forms.", "unstable_mode_per_cm": "77i", "that_mode_mostly_changes": ["Si2–F7"], "free_energy_at_25_C_kJ_per_mol": {"ωB97M-V": 34.7, "PBE0-D3(BJ)": 42.4, "r²SCAN-D4": 31.5, "LC-ωPBE-D3(BJ)": 45.8, "ωB97M-V in C-PCM": 36.4}, "energy_without_thermal_terms_by_ωB97M-V_kJ_per_mol": -39.0, "centre": "Si2", "centre's_charge": 1.02, "centre's_neighbours": [{"atoms": "Si2–N5", "group": "NH(Si), which leaves", "length_ang": 1.742, "bond_order": 0.79, "charge": -1.16, "hydrogen_bonds_accepted": 0}, {"atoms": "Si2–N1", "group": "NH₂", "length_ang": 1.76, "bond_order": 0.77, "charge": -0.98, "hydrogen_bonds_accepted": 1, "angle_from_the_leaving_atom": 119}, {"atoms": "Si2–Si3", "group": "SiH₃", "length_ang": 2.349, "bond_order": 0.91, "charge": 0.31, "angle_from_the_leaving_atom": 117}, {"atoms": "Si2–Si4", "group": "SiH₃", "length_ang": 2.401, "bond_order": 0.87, "charge": 0.23, "angle_from_the_leaving_atom": 98}, {"atoms": "Si2–F7", "group": "F", "length_ang": 2.132, "bond_order": 0.18, "charge": -0.64, "hydrogen_bonds_accepted": 2, "angle_from_the_leaving_atom": 81}]}, {"point": "intermediate 1", "what": "an adduct", "molecules": "Si₄H₁₂N₂F⁻ + 3 H₂O", "free_energy_at_25_C_kJ_per_mol": {"ωB97M-V": 34.2, "PBE0-D3(BJ)": 37.2, "r²SCAN-D4": 27.5, "LC-ωPBE-D3(BJ)": 47.2, "ωB97M-V in C-PCM": 31.7}, "energy_without_thermal_terms_by_ωB97M-V_kJ_per_mol": -47.2, "centre": "Si2", "centre's_charge": 1.11, "centre's_neighbours": [{"atoms": "Si2–N5", "group": "NH(Si), which leaves", "length_ang": 1.778, "bond_order": 0.73, "charge": -1.14, "hydrogen_bonds_accepted": 1}, {"atoms": "Si2–N1", "group": "NH₂", "length_ang": 1.771, "bond_order": 0.75, "charge": -0.98, "hydrogen_bonds_accepted": 1, "angle_from_the_leaving_atom": 123}, {"atoms": "Si2–Si3", "group": "SiH₃", "length_ang": 2.362, "bond_order": 0.88, "charge": 0.27, "angle_from_the_leaving_atom": 117}, {"atoms": "Si2–Si4", "group": "SiH₃", "length_ang": 2.47, "bond_order": 0.78, "charge": 0.14, "angle_from_the_leaving_atom": 93}, {"atoms": "Si2–F7", "group": "F", "length_ang": 1.831, "bond_order": 0.34, "charge": -0.64, "hydrogen_bonds_accepted": 1, "angle_from_the_leaving_atom": 86}]}, {"point": "saddle 2", "what": "Between the two ends of its descents, H24 moves from O8 to N5.", "unstable_mode_per_cm": "963i", "that_mode_mostly_changes": ["O8–H24", "N5–H24"], "free_energy_at_25_C_kJ_per_mol": {"ωB97M-V": 72.0, "PBE0-D3(BJ)": 68.1, "r²SCAN-D4": 58.5, "LC-ωPBE-D3(BJ)": 73.6, "ωB97M-V in C-PCM": 72.0}, "energy_without_thermal_terms_by_ωB97M-V_kJ_per_mol": 2.7, "centre": "Si2", "centre's_charge": 1.04, "centre's_neighbours": [{"atoms": "Si2–N5", "group": "NH₂(Si), which leaves", "length_ang": 1.988, "bond_order": 0.47, "charge": -1.04, "hydrogen_bonds_accepted": 0}, {"atoms": "Si2–N1", "group": "NH₂", "length_ang": 1.756, "bond_order": 0.78, "charge": -0.99, "hydrogen_bonds_accepted": 1, "angle_from_the_leaving_atom": 90}, {"atoms": "Si2–Si3", "group": "SiH₃", "length_ang": 2.362, "bond_order": 0.9, "charge": 0.3, "angle_from_the_leaving_atom": 96}, {"atoms": "Si2–Si4", "group": "SiH₃", "length_ang": 2.364, "bond_order": 0.91, "charge": 0.3, "angle_from_the_leaving_atom": 92}, {"atoms": "Si2–F7", "group": "F", "length_ang": 1.799, "bond_order": 0.4, "charge": -0.68, "hydrogen_bonds_accepted": 0, "angle_from_the_leaving_atom": 177}], "other_changing_bonds": [{"atoms": "N5–H24", "length_ang": 1.243, "bond_order": 0.48}, {"atoms": "O8–H24", "length_ang": 1.285, "bond_order": 0.37}]}, {"point": "intermediate 2", "what": "an adduct", "molecules": "Si₄H₁₃N₂F + OH⁻ + 2 H₂O", "free_energy_at_25_C_kJ_per_mol": {"ωB97M-V": 71.6, "PBE0-D3(BJ)": 72.8, "r²SCAN-D4": 64.0, "LC-ωPBE-D3(BJ)": 75.5, "ωB97M-V in C-PCM": 75.2}, "energy_without_thermal_terms_by_ωB97M-V_kJ_per_mol": -3.2, "centre": "Si2", "centre's_charge": 1.03, "centre's_neighbours": [{"atoms": "Si2–N5", "group": "NH₂(Si), which leaves", "length_ang": 2.098, "bond_order": 0.39, "charge": -0.98, "hydrogen_bonds_accepted": 0}, {"atoms": "Si2–N1", "group": "NH₂", "length_ang": 1.747, "bond_order": 0.79, "charge": -0.99, "hydrogen_bonds_accepted": 1, "angle_from_the_leaving_atom": 88}, {"atoms": "Si2–Si3", "group": "SiH₃", "length_ang": 2.36, "bond_order": 0.91, "charge": 0.31, "angle_from_the_leaving_atom": 92}, {"atoms": "Si2–Si4", "group": "SiH₃", "length_ang": 2.361, "bond_order": 0.91, "charge": 0.3, "angle_from_the_leaving_atom": 91}, {"atoms": "Si2–F7", "group": "F", "length_ang": 1.76, "bond_order": 0.43, "charge": -0.66, "hydrogen_bonds_accepted": 0, "angle_from_the_leaving_atom": 179}]}, {"point": "held point 1", "what": "No lower saddle was found for this part, in which Si2–N5 breaks. In its place this is the structure relaxed with Si2–N5 held apart, from which DFT falls to the bonded side when it's let go.", "force_left_on_that_bond_eV_per_ang": 0.09, "free_energy_at_25_C_kJ_per_mol": {"ωB97M-V": 77.9, "PBE0-D3(BJ)": 83.2, "r²SCAN-D4": 70.7, "LC-ωPBE-D3(BJ)": 88.2, "ωB97M-V in C-PCM": 81.3}, "energy_without_thermal_terms_by_ωB97M-V_kJ_per_mol": 13.9, "centre": "Si2", "centre's_charge": 1.07, "centre's_neighbours": [{"atoms": "Si2–N5", "group": "NH₂(Si), which leaves", "length_ang": 3.417, "bond_order": 0.03, "charge": -1.06, "hydrogen_bonds_accepted": 0}, {"atoms": "Si2–N1", "group": "NH₂", "length_ang": 1.726, "bond_order": 0.82, "charge": -1.02, "hydrogen_bonds_accepted": 1, "angle_from_the_leaving_atom": 77}, {"atoms": "Si2–Si3", "group": "SiH₃", "length_ang": 2.363, "bond_order": 0.92, "charge": 0.32, "angle_from_the_leaving_atom": 79}, {"atoms": "Si2–Si4", "group": "SiH₃", "length_ang": 2.359, "bond_order": 0.94, "charge": 0.34, "angle_from_the_leaving_atom": 77}, {"atoms": "Si2–F7", "group": "F", "length_ang": 1.654, "bond_order": 0.59, "charge": -0.6, "hydrogen_bonds_accepted": 0, "angle_from_the_leaving_atom": 179}]}, {"point": "the products' complex", "molecules": "Si₃H₉NOF⁻ + SiH₅N + 2 H₂O", "free_energy_at_25_C_kJ_per_mol": {"ωB97M-V": 12.4, "PBE0-D3(BJ)": 22.1, "r²SCAN-D4": 9.9, "LC-ωPBE-D3(BJ)": 25.1, "ωB97M-V in C-PCM": 11.8}, "energy_without_thermal_terms_by_ωB97M-V_kJ_per_mol": -61.3, "centre": "Si2", "centre's_charge": 1.08, "centre's_neighbours": [{"atoms": "Si2–N5", "group": "NH₂(Si), which leaves", "length_ang": 3.859, "bond_order": 0, "charge": -1.02, "hydrogen_bonds_accepted": 1}, {"atoms": "Si2–N1", "group": "NH₂", "length_ang": 1.75, "bond_order": 0.77, "charge": -1.0, "hydrogen_bonds_accepted": 1}, {"atoms": "Si2–Si3", "group": "SiH₃", "length_ang": 2.36, "bond_order": 0.9, "charge": 0.29}, {"atoms": "Si2–Si4", "group": "SiH₃", "length_ang": 2.36, "bond_order": 0.91, "charge": 0.29}, {"atoms": "Si2–F7", "group": "F", "length_ang": 1.89, "bond_order": 0.34, "charge": -0.66, "hydrogen_bonds_accepted": 1}, {"atoms": "Si2–O8", "group": "OH", "length_ang": 1.784, "bond_order": 0.55, "charge": -0.92, "hydrogen_bonds_accepted": 1}]}], "barrier": {"at_25_C_kJ_per_mol": {"ωB97M-V": 77.9, "PBE0-D3(BJ)": 83.2, "r²SCAN-D4": 70.7, "LC-ωPBE-D3(BJ)": 88.2, "ωB97M-V in C-PCM": 81.3}, "range_over_the_methods_kJ_per_mol": 17.5, "that_range_as_percent_of_ωB97M-V's_barrier": 22, "by_ωB97M-V_it_runs": "from the separate reactants to held point 1", "its_parts_by_ωB97M-V_kJ_per_mol": {"energy_in_a_vacuum": -44.9, "the_continuum": 58.8, "zero_point_energy": 4.7, "thermal_enthalpy": -2.5, "minus_T_times_entropy": 61.8}, "the_same_rise_by_the_structures'_B3LYP-D4_kJ_per_mol": 90.8}, "rates": [{"celsius": 25, "barrier_by_ωB97M-V_kJ_per_mol": 77.9, "log10_of_the_rate_per_second_with_1_mol_per_L_of_etchant": {"ωB97M-V": -0.9, "PBE0-D3(BJ)": -1.8, "r²SCAN-D4": 0.4, "LC-ωPBE-D3(BJ)": -2.7, "ωB97M-V in C-PCM": -1.5}, "log10_of_the_dilute_rate_constant_from_the_separate_reactants_by_ωB97M-V_L_per_mol_s": -0.9}, {"celsius": 80, "barrier_by_ωB97M-V_kJ_per_mol": 88.9, "log10_of_the_rate_per_second_with_1_mol_per_L_of_etchant": {"ωB97M-V": -0.3, "PBE0-D3(BJ)": -1.1, "r²SCAN-D4": 0.8, "LC-ωPBE-D3(BJ)": -1.8, "ωB97M-V in C-PCM": -0.8}}], "other_minima": [{"point": "intermediate 3", "what": "an adduct", "molecules": "Si₄H₁₄N₂O + F⁻ + 2 H₂O", "free_energy_at_25_C_kJ_per_mol": {"ωB97M-V": 19.7, "PBE0-D3(BJ)": 21.4, "r²SCAN-D4": 12.0, "LC-ωPBE-D3(BJ)": 28.4, "ωB97M-V in C-PCM": 15.7}, "energy_without_thermal_terms_by_ωB97M-V_kJ_per_mol": -58.3, "centre": "Si2", "centre's_charge": 1.11, "centre's_neighbours": [{"atoms": "Si2–N5", "group": "NH(Si), which leaves", "length_ang": 1.748, "bond_order": 0.77, "charge": -1.17, "hydrogen_bonds_accepted": 0}, {"atoms": "Si2–N1", "group": "NH₃", "length_ang": 2.134, "bond_order": 0.33, "charge": -0.78, "hydrogen_bonds_accepted": 0, "angle_from_the_leaving_atom": 86}, {"atoms": "Si2–Si3", "group": "SiH₃", "length_ang": 2.457, "bond_order": 0.78, "charge": 0.17, "angle_from_the_leaving_atom": 99}, {"atoms": "Si2–Si4", "group": "SiH₃", "length_ang": 2.368, "bond_order": 0.88, "charge": 0.26, "angle_from_the_leaving_atom": 118}, {"atoms": "Si2–O10", "group": "OH", "length_ang": 1.672, "bond_order": 0.73, "charge": -0.94, "hydrogen_bonds_accepted": 0, "angle_from_the_leaving_atom": 122}]}], "net_reaction": {"about": "That bond's reaction with the neutral reagent, between separate molecules in the continuum with no explicit water, each at 1 mol/L but for water, which is pure. Against eight measured equilibria, ωB97M-V's net reactions are 28 kJ/mol (109%) too favourable for the four in which HF replaces a borate's OH, and 6 (47%) off on average for the rest. Against the NBS tables (Wagman et al., J. Phys. Chem. Ref. Data 11, Suppl. 2, 1982), ωB97M-V in SMD hydrates a lone HF 14 kJ/mol (43%) too weakly, and a water 4 kJ/mol (16%) too strongly, which by itself makes the side with HF too high.", "smiles": "F + N[Si]([SiH3])([SiH3])N[SiH3] >> N[SiH3] + N[Si](F)([SiH3])[SiH3]", "free_energy_at_25_C_kJ_per_mol": {"ωB97M-V": -75.0, "PBE0-D3(BJ)": -68.1, "r²SCAN-D4": -78.8, "LC-ωPBE-D3(BJ)": -68.0, "CCSD(T)": -71.4, "ωB97M-V in C-PCM": -76.7}, "energy_without_thermal_terms_by_ωB97M-V_kJ_per_mol": -66.9}, "other_saddles_or_held_points": {"about": "These are the structures' own B3LYP-D4 energies, with no thermal terms, above the reactants' complex. None is on the paths above.", "list": [{"between": ["intermediate 1", "an adduct"], "is_a_saddle": true, "energy_kJ_per_mol": 35.7, "changing_bonds_ang": ["N–H 1.33", "O–H 1.19"]}, {"between": ["an adduct", "a side reaction's product"], "is_a_saddle": true, "energy_kJ_per_mol": 45.1, "changing_bonds_ang": ["N–Si 2.09", "Si–F 2.38"]}, {"between": ["the products' complex", "an adduct"], "is_a_saddle": true, "energy_kJ_per_mol": 49.8, "changing_bonds_ang": ["Si–N 2.33"]}, {"between": ["an adduct", "an adduct"], "is_a_saddle": true, "energy_kJ_per_mol": 52.8, "changing_bonds_ang": ["N–H 1.25", "O–H 1.27"]}, {"between": ["the products' complex", "an adduct"], "is_a_saddle": true, "energy_kJ_per_mol": 52.9, "changing_bonds_ang": ["Si–N 2.48"]}, {"between": ["the reactants' complex", "an adduct"], "is_a_saddle": true, "energy_kJ_per_mol": 59.9, "changing_bonds_ang": ["Si–O 2.07", "F–H 1.13", "O–H 1.22"]}, {"between": ["intermediate 3", "an adduct"], "is_a_saddle": true, "energy_kJ_per_mol": 67.9, "changing_bonds_ang": ["N–H 1.41", "F–H 1.17", "O–H 1.13", "O–H 1.18"]}, {"between": ["an adduct", "an adduct"], "is_a_saddle": true, "energy_kJ_per_mol": 77.0, "changing_bonds_ang": ["Si–O 2.42", "O–H 1.05", "O–H 1.48"]}]}, "starts_in_the_search": 9806, "doubts": ["Some of these results are doubtful; see the notes after them."], "series": ["Si–NHSiH₃, with NH₂ or SiH₃ on the centre, in which what changes is the number of SiH₃ groups on the centre", "Si(SiH₃)₂(NH₂)–NHSiH₃ with each etchant"], "structures_ang": {"the separate cluster": ["N -0.532 1.493 1.473", "Si 0.172 0.334 0.401", "Si 2.410 0.087 1.067", "Si 0.047 1.306 -1.734", "N -0.522 -1.265 0.351", "Si -1.806 -1.886 -0.625", "H -1.453 1.881 1.271", "H -0.401 1.407 2.481", "H 3.145 -0.797 0.121", "H 2.504 -0.526 2.422", "H 3.114 1.398 1.110", "H 0.355 0.331 -2.816", "H -1.292 1.896 -2.008", "H 1.046 2.408 -1.817", "H -0.209 -1.891 1.097", "H -1.427 -3.164 -1.283", "H -2.103 -0.870 -1.664", "H -3.049 -2.144 0.152"], "the reactants' complex": ["N -0.825 -0.227 -2.255", "Si -0.079 -0.998 -0.871", "Si -1.851 -2.004 0.310", "Si 1.451 -2.677 -1.501", "N 0.711 0.209 0.073", "Si 2.349 0.390 0.574", "F -1.106 2.144 1.185", "O 0.882 3.805 1.410", "O -2.349 1.983 -1.145", "O -1.016 0.466 3.183", "H -0.188 0.206 -2.927", "H -1.509 -0.783 -2.773", "H -2.545 -3.026 -0.524", "H -1.328 -2.692 1.522", "H -2.869 -1.009 0.744", "H 2.554 -2.153 -2.352", "H 0.702 -3.681 -2.309", "H 2.054 -3.394 -0.345", "H 0.070 0.932 0.442", "H 2.469 0.456 2.054", "H 2.978 1.624 0.030", "H 3.120 -0.779 0.084", "H 1.354 3.765 0.566", "H 0.117 3.175 1.303", "H -1.856 1.243 -1.573", "H -1.914 2.073 -0.260", "H -0.314 -0.152 2.932", "H -1.062 1.106 2.422"], "saddle 1": ["N 0.114 -0.889 -1.696", "Si -0.853 -0.258 -0.368", "Si -1.814 1.866 -0.653", "Si -2.799 -1.635 -0.654", "N -0.451 -0.722 1.263", "Si 0.644 0.030 2.368", "F 0.850 0.992 -0.084", "O 2.080 -2.599 -0.695", "O 1.567 3.484 0.434", "O 3.291 0.014 -0.678", "H 0.772 -0.235 -2.120", "H -0.392 -1.378 -2.434", "H -3.267 1.806 -1.004", "H -1.162 2.648 -1.743", "H -1.729 2.691 0.587", "H -2.600 -3.106 -0.447", "H -3.400 -1.509 -2.020", "H -3.895 -1.256 0.293", "H -0.995 -1.485 1.662", "H 0.392 -0.638 3.680", "H 0.401 1.479 2.583", "H 2.085 -0.168 2.081", "H 1.852 -2.808 0.224", "H 1.313 -2.051 -1.027", "H 1.226 3.680 1.319", "H 1.272 2.557 0.258", "H 3.072 -0.940 -0.674", "H 2.427 0.430 -0.454"], "intermediate 1": ["N 1.367 -0.535 1.065", "Si 0.454 -0.527 -0.453", "Si 0.951 -2.119 -2.127", "Si 1.986 1.132 -1.454", "N -0.976 0.495 -0.718", "Si -2.545 -0.168 -1.071", "F -0.711 -1.710 0.321", "O -1.754 -0.996 2.764", "O -1.553 1.709 1.895", "O 1.093 1.717 2.678", "H 1.188 -1.324 1.688", "H 2.376 -0.422 0.967", "H 2.425 -2.184 -2.369", "H 0.510 -3.529 -1.899", "H 0.357 -1.708 -3.436", "H 3.445 0.872 -1.210", "H 1.792 2.552 -0.997", "H 1.884 1.228 -2.949", "H -0.801 1.378 -1.198", "H -3.323 -0.512 0.144", "H -3.304 0.884 -1.803", "H -2.491 -1.372 -1.939", "H -1.399 -1.355 1.925", "H -1.763 -0.029 2.593", "H -0.647 1.859 2.251", "H -1.374 1.346 0.996", "H 1.191 0.913 2.086", "H 1.622 2.406 2.248"], "saddle 2": ["N 0.394 1.903 1.105", "Si 0.460 0.167 1.357", "Si 2.553 -0.845 1.777", "Si -1.500 -1.126 1.621", "N 0.479 -0.119 -0.610", "Si 0.724 -1.760 -1.207", "F 0.343 0.444 3.131", "O -1.668 0.734 -1.636", "O -2.285 2.522 0.285", "O -0.495 1.116 -3.997", "H 0.668 2.475 1.901", "H 0.791 2.290 0.250", "H 3.435 0.112 2.509", "H 2.441 -2.053 2.646", "H 3.314 -1.272 0.564", "H -2.023 -1.772 0.380", "H -1.284 -2.228 2.604", "H -2.610 -0.293 2.167", "H 1.191 0.494 -1.025", "H 1.985 -1.844 -1.980", "H -0.410 -2.158 -2.074", "H 0.789 -2.699 -0.058", "H -2.278 -0.017 -1.677", "H -0.591 0.297 -1.087", "H -2.194 1.881 -0.471", "H -1.407 2.406 0.721", "H -0.961 0.955 -3.123", "H 0.140 0.389 -4.074"], "intermediate 2": ["N 0.408 1.811 0.614", "Si 0.551 0.197 1.267", "Si 2.674 -0.771 1.624", "Si -1.384 -1.025 1.846", "N 0.469 -0.523 -0.702", "Si 0.576 -2.284 -0.935", "F 0.589 0.820 2.913", "O -1.781 0.430 -1.897", "O -2.411 2.162 -0.017", "O -0.219 2.095 -3.142", "H 0.718 2.564 1.226", "H 0.689 2.003 -0.345", "H 3.636 0.294 2.034", "H 2.649 -1.774 2.726", "H 3.265 -1.451 0.434", "H -2.027 -1.768 0.724", "H -1.067 -2.031 2.900", "H -2.415 -0.116 2.421", "H 1.221 -0.057 -1.221", "H 1.772 -2.601 -1.745", "H -0.652 -2.753 -1.614", "H 0.685 -2.930 0.395", "H -2.329 -0.177 -2.413", "H -0.439 -0.171 -1.154", "H -2.324 1.490 -0.759", "H -1.494 2.158 0.342", "H -0.499 2.966 -2.827", "H -0.860 1.441 -2.696"], "held point 1": ["N 0.313 1.834 0.675", "Si 0.546 0.493 1.737", "Si 2.667 -0.547 1.667", "Si -1.334 -0.926 1.875", "N 0.479 -0.951 -1.359", "Si 0.604 -2.615 -0.988", "F 0.568 1.224 3.220", "O -1.943 0.570 -2.041", "O -2.560 2.043 0.056", "O 0.070 2.129 -2.494", "H 0.862 2.668 0.896", "H 0.352 1.676 -0.336", "H 3.690 0.442 2.109", "H 2.723 -1.710 2.594", "H 3.036 -1.013 0.307", "H -1.841 -1.401 0.567", "H -0.980 -2.108 2.706", "H -2.423 -0.190 2.573", "H 1.291 -0.405 -1.632", "H 1.790 -3.225 -1.646", "H -0.629 -3.317 -1.428", "H 0.753 -2.885 0.473", "H -2.555 0.545 -2.791", "H -0.406 -0.507 -1.645", "H -2.403 1.479 -0.770", "H -1.658 2.128 0.428", "H -0.257 3.035 -2.397", "H -0.755 1.534 -2.357"], "the products' complex": ["N 0.980 0.771 0.592", "Si -0.636 0.625 1.250", "Si -1.130 1.549 3.365", "Si -2.157 -0.960 0.389", "N 0.801 -0.746 -2.059", "Si 2.214 -0.759 -3.056", "F 0.005 -0.858 2.231", "O -1.320 1.944 0.263", "O 1.554 -2.704 1.049", "O -1.041 1.435 -2.454", "H 1.240 1.651 0.152", "H 1.760 0.384 1.117", "H -1.491 3.000 3.336", "H 0.007 1.425 4.327", "H -2.287 0.860 4.015", "H -3.130 -0.458 -0.627", "H -1.459 -2.119 -0.244", "H -2.984 -1.541 1.489", "H 0.247 -1.602 -2.017", "H 3.287 -1.703 -2.630", "H 1.822 -1.127 -4.440", "H 2.787 0.610 -3.043", "H 0.911 -0.355 -1.107", "H -0.958 2.823 0.455", "H 1.577 -2.454 0.113", "H 0.979 -2.022 1.469", "H -0.417 0.670 -2.432", "H -1.163 1.660 -1.500"], "intermediate 3": ["N 1.531 -0.458 0.034", "Si -0.388 0.474 0.075", "Si -2.600 1.525 -0.115", "Si 0.641 2.376 -0.889", "N -0.304 0.302 1.813", "Si -1.451 0.732 3.027", "F 0.474 -2.655 -1.989", "O 1.260 -3.563 0.304", "O 2.186 -0.967 -2.930", "O -0.936 -0.756 -0.915", "H 2.211 0.048 0.606", "H 1.511 -1.429 0.374", "H -2.697 2.118 -1.492", "H -3.799 0.628 -0.025", "H -2.931 2.682 0.782", "H 2.118 2.500 -0.693", "H 0.410 2.428 -2.363", "H 0.033 3.621 -0.332", "H 0.580 -0.033 2.198", "H -2.823 0.308 2.649", "H -1.514 2.191 3.322", "H -1.061 0.042 4.284", "H 0.459 -3.775 0.806", "H 0.933 -3.278 -0.595", "H 3.027 -1.420 -3.085", "H 1.555 -1.682 -2.631", "H -0.341 -1.460 -1.296", "H 1.916 -0.499 -0.920"]}, "notes_on_the_results": {"doubts": ["The highest point of the climb is held point 1, and no saddle, so the barrier is only a rough one."]}, "run_times": ["search by a learned potential (OrbMol-v2) plus a model of solvation (28 atoms): 555 s on 32 vCPUs (Intel Xeon).", "convergence of saddles, with the descents to their ends, by B3LYP-D4 in C-PCM water, in PySCF, 16 runs (28 atoms): 77 to 1,184 s each on 8 vCPUs (AMD EPYC, Intel Xeon).", "relaxation of the lowest candidates by B3LYP-D4 in C-PCM water, in PySCF, 7 runs (18 to 28 atoms): 115 to 579 s each on 8 vCPUs (AMD EPYC, Intel Xeon).", "vibrations by B3LYP-D4 in C-PCM water, in PySCF, 8 runs (28 atoms): 481 to 688 s each on 32 vCPUs (AMD EPYC).", "def2-TZVPD single points in PySCF, in four functionals in SMD water, and in ωB97M-V also in C-PCM and a vacuum, 15 runs (2 to 28 atoms): 11 to 1,186 s each on 4 vCPUs (AMD EPYC, Intel Xeon).", "search by a learned potential (OrbMol-v2) plus a model of solvation, 3 runs (10 to 18 atoms): 28 to 170 s each on 16 vCPUs (AMD EPYC, Intel Xeon).", "vibrations by B3LYP-D4 in C-PCM water, in PySCF (18 atoms): 299 s on 16 vCPUs (AMD EPYC).", "relaxation of the lowest candidates by B3LYP-D4 in C-PCM water, in PySCF, 4 runs (2 to 13 atoms): 12 to 149 s each on 4 vCPUs (AMD EPYC, Intel Xeon).", "vibrations by B3LYP-D4 in C-PCM water, in PySCF, 4 runs (2 to 13 atoms): 7 to 211 s each on 4 vCPUs (AMD EPYC, Intel Xeon).", "search by a learned potential (OrbMol-v2) plus a model of solvation, 2 runs (2 to 7 atoms): 11 to 22 s each on 4 vCPUs (AMD EPYC)."]}